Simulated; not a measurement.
{"formula": "Rb4Y3SbS8", "space_group": "R-3m", "property": "band gap", "method": {"name": "HSE06, without phonons or spin–orbit coupling, but for the values that name the coupling", "program": "dft", "known_error": "In our tests on 150 semiconductors to which it gave 1 to 4 eV, HSE06 missed the measured gap by 0.3 eV on average, and was up to about 1 eV too narrow in ionic ones."}, "notes": ["Whether the gap is direct is left open, since the calculated cell is nearly 4 copies of a smaller one, whose bands it folds together.", "The change that spin–orbit coupling makes to the gap is from HSE06 made self-consistent with it."], "structure": {"cell": {"a": 8.11, "c": 22.768}, "sites": [["Rb", "3a", 0, 0, 0], ["Rb", "9e", 0.5, 0, 0], ["Y", "9d", 0.5, 0, 0.5], ["Sb", "3b", 0, 0, 0.5], ["S", "6c", 0, 0, 0.2314], ["S", "18h", 0.1659, 0.8341, 0.1019]], "relaxed_in": "r²SCAN+rVV10", "starting_structure": "a calculated one from the Alexandria database"}, "values": {"band_gap_eV": 2.64, "gap_type": null, "least_direct_gap_eV": null, "band_gap_with_spin_orbit_eV": 2.64}, "ground_state": {"method": "r²SCAN+rVV10", "program": "dft", "energy_above_hull_meV_per_atom": 17, "band_gap_eV": 2.16, "band_gap_with_spin_orbit_eV": 2.16, "magnetic_order": "none"}, "run_times": {"this_property": ["HSE06 single point with band energies, 2 runs (16 atoms): 15 s (2×2×2 k-mesh, bands at 1 k-point) and 54 s (25 k-points, bands at 5 k-points) on 16 vCPUs (Intel Xeon).", "HSE06+SOC single point with band energies (16 atoms, 2×2×2 k-mesh, bands at 1 k-point): 63 s on 16 vCPUs (Intel Xeon).", "Together these used 35 vCPU-minutes."]}}